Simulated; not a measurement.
{"formula": "Ta6Nb5Sb", "space_group": "Immm", "property": "optical response and colour of a metal", "method": {"name": "r²SCAN", "program": "dft", "known_error": "In our tests on 21 metals, its reflectance near 633 nm missed the measured one by 4 percentage points in the median, but by 19 to 28 in copper, TiN and AuAl₂, and in an earlier test by 38 in VN."}, "notes": ["The spectrum is that of independent particles, without local fields or spin–orbit coupling. The free electrons' damping isn't calculated, but taken as 0.1 eV. The transitions between bands are smeared by 0.1 eV, and their lifetimes, which would smooth peaks and dips, are left out.", "A reflectance is a flat surface's at normal incidence, and the colour is that of its mirror reflection in daylight. They and ε are means over polarisations. The film is free-standing and has that mean ε, and the sunlight is AM1.5G. The sphere is far smaller than the wavelength, and a value for a range is a mean over photon energy. The dip is the lowest clear local minimum from 390 to 750 nm, and its place is only rough.", "The lowest plasmon is taken as the first energy at which ε₁ rises through zero with an ε₂ under 2, or under 5 if that zero is sharp. The strongest peak of energy loss can lie far higher. Over 8 eV ε₁ often grazes zero, so the plasmon can be many eV wide, and another zero could have counted. Its energy hasn't been tested against measurement."], "structure": {"cell": {"a": 4.675, "b": 9.385, "c": 9.979}, "sites": [["Ta", "4g", 0, 0.2536, 0], ["Ta", "8l", 0, 0.2542, 0.3308], ["Nb", "2b", 0, 0.5, 0.5], ["Nb", "4i", 0, 0, 0.1664], ["Nb", "4j", 0.5, 0, 0.3273], ["Sb", "2c", 0.5, 0.5, 0]], "relaxed_in": "r²SCAN", "starting_structure": "a calculated one from the Alexandria database"}, "values": {"unscreened_plasma_energy_of_free_electrons_eV": 3.12, "least_unscreened_plasma_energy_over_polarisations_eV": 2.99, "polarisation_of_plasmon_and_onset": "none, as they are those of the mean ε", "lowest_plasmon_eV": 21.06, "interband_onset_eV": null, "reflectance_percent": {"450 nm": 49, "550 nm": 51, "633 nm": 55, "650 nm": 57}, "permittivity_at_633_nm": {"ε1": -3.2, "ε2": 18}, "dip_in_reflectance": {"wavelength_nm": 430, "reflectance_percent": 48}, "interband_ε2": {"0.5 eV": 141, "0.75 eV": 99, "1 eV": 64, "1.25 eV": 43, "1.5 eV": 25, "2 eV": 17, "3 eV": 17, "5 eV": 17}, "plasmonic_quality_−ε1/ε2_at_633_nm": 0.18, "colour_CIELAB": {"L*": 77, "a*": 2, "b*": 2, "C*": 3}, "sunlight_absorbed_by_an_opaque_piece_percent": 36, "daylight_through_a_10_nm_film_percent": 25, "width_of_hyperbolic_range_eV": 0.0, "absorption_of_a_small_sphere_in_water_um2_per_um3": {"400 to 700 nm": 14, "700 to 1350 nm": 3.8}, "mean_interband_ε2_from_800_to_2500_nm": 69}, "ground_state": {"method": "r²SCAN", "program": "dft", "energy_above_hull_meV_per_atom": 103, "magnetic_order": "none"}, "notes_on_the_results": {"notes": ["The free electrons' plasma energy is 3.12 eV (3.0 along a, 3.2 along b and 3.2 along c). The mean ε₁ first rises through zero at 2.18 eV, but with an ε₂ of 17 that is too damped to count as a plasmon. The lowest zero that is sharp, or has little loss, is the plasmon at 21.06 eV.", "The mean ε₂ of the transitions between bands is already over 1 at 0.3 eV, the lowest energy that is looked at, so no onset is given. A clear window, in which it stays under 1 just above the plasmon, is looked for only where the plasmon lies under 5 eV.", "The absorption of a small sphere of it in water has no strong, clear peak between 0.5 and 5 eV, but rises to 32 μm² per μm³ by 5 eV. The sphere's plasmon needs ε₁ near −3.5 and a small ε₂.", "From 4.35 eV to 4.52 eV, ε₁ is negative for one polarisation and positive for another, and that is the widest of several such stretches. But to count as hyperbolic it has to be larger in size than ε₂ in both, and no such range is 0.05 eV wide. Within that stretch it comes nearest at 4.42 eV, where ε is 0.67 + 18i along a, 1.0 + 17i along b and −1.3 + 18i along c."]}, "run_times": {"this_property": ["r²SCAN single point with independent-particle optics (12 atoms, 320 k-points, 80-point k-mesh for the optics, 200 bands, k·p interpolation between the k-points): 3.1 min on 4 vCPUs (Intel Xeon)."]}}